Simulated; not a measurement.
{"formula": "YScS2", "space_group": "R3m", "property": "Bader charges", "method": {"name": "r²SCAN, with Bader's analysis of the density", "program": "our DFT code", "known_error": "In our tests on over 100 crystals, our DFT code's and VASP's mean charges of an element differed by 0.01 e in the median, and by about 0.3 e at most, in perchlorates, where our DFT code's match a calculation with all the electrons."}, "notes": ["Sites are numbered by element in the order of the structure's list, and are given only where an element's atoms differ by 0.05 e or more.", "A Bader charge is not an oxidation state: in a salt it's usually smaller, and in an alloy it also counts how the atoms share the space.", "Our own script averages the atoms' charges, and gives any maximum of the density on a bond between two like atoms of a non-metal or metalloid to those atoms.", "Electrons between the atoms, as in an electride, count as an atom's unless the density has a maximum there."], "caution": "The crystal's structure or ground state is in some doubt; see the notes after the results.", "values": {"mean_charges_e": {"Y": 1.54, "Sc": 1.67, "S": -1.6}, "charges_of_unlike_sites_e": {"S1": -1.71, "S2": -1.5}, "mean_basin_volumes_Å3": {"Y": 16.9, "Sc": 10.8, "S": 25.5}}, "structure": {"cell": {"a": 3.728, "c": 19.581}, "sites": [["Y", "3a", 0, 0, 0], ["Sc", "3a", 0, 0, 0.178], ["S", "3a", 0, 0, 0.5808], ["S", "3a", 0, 0, 0.7615]], "relaxed_in": "r²SCAN", "starting_structure": "a calculated one from the Alexandria database"}, "ground_state": {"method": "r²SCAN", "program": "our DFT code", "energy_above_hull_meV_per_atom": 31, "magnetic_order": "none"}, "notes_on_the_results": {"notes": ["The remaining notes are on the crystal's structure and ground state.", "Another structure of this formula, one from the Materials Project in space group R-3m, lies 9 meV per atom below the crystal."]}, "run_times": {"this_property": ["Our DFT code, r²SCAN single point with Bader charges (4 atoms, 2,916 k-points): 23 s on 4 vCPUs (AMD EPYC)."]}}